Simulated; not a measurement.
{"formula": "RbSn2(PO4)3", "space_group": "R-3", "property": "point defect", "of": {"defect": "Ba on Rb's site", "site": ["Rb", "3a", 0, 0, 0]}, "method": {"name": "r²SCAN supercell at one k-point, searched from several starting structures in PBEsol, relaxed in VASP, given its energies by single points in our DFT code, corrected for its size, and set against HSE06's band edges", "program": "VASP 6.6.1 for the supercells' structures, with our DFT code for their energies, our DFT code for the band edges and the permittivity, and pydefect 0.10.1 for the correction", "known_error": "Twenty donors' levels were 0.15 eV from measured ones on average, but the seven deeper than 0.1 eV were 0.4 off and the worst 1.4; formation energies were 0.5 eV off for Schottky and Frenkel pairs, nearly all in halides, and a like calculation of neutral oxygen vacancies was 0.8 eV off. All those tests but the oxygen vacancies' had VASP's energies for the supercells, and not our DFT code's. The cells weren't relaxed again in our DFT code, which would usually change the energies only slightly."}, "notes": ["Charges from +1 to −1 were calculated, in a supercell of 108 atoms whose images lie 9.4 Å apart. There, at one mean-value k-point, away from Γ, VASP relaxed twelve defect structures with PBEsol, and then, with r²SCAN, the best at each charge that the defect held. A relaxation stops, often at its first step in the second functional, once it is predicted to gain under 4 meV more in the first or 8 meV in the second, and that gain is counted. One that runs out of steps may have up to 50 meV left. The size correction (after Kumagai and Oba) uses a static permittivity of 6.7. Of two sites it is on the one that is lowest at a charge of +1, by 0.47 eV in PBEsol. Its other charges were started only there, and on another site its levels may differ.", "The remaining notes are on the crystal's structure and ground state.", "The gap in r²SCAN is typically 20 to 30% too narrow, by our tests."], "caution": "Some of these results are doubtful; see the notes after them.", "structure": {"cell": {"a": 8.332, "c": 24.115}, "sites": [["Rb", "3a", 0, 0, 0], ["Rb", "3b", 0, 0, 0.5], ["Sn", "6c", 0, 0, 0.1493], ["Sn", "6c", 0, 0, 0.3443], ["P", "18f", 0.0017, 0.2894, 0.2505], ["O", "18f", 0.0299, 0.8265, 0.0955], ["O", "18f", 0.0392, 0.2174, 0.1965], ["O", "18f", 0.0743, 0.8557, 0.3964], ["O", "18f", 0.0896, 0.8593, 0.7042]], "relaxed_in": "r²SCAN", "starting_structure": "a measured one from the Crystallography Open Database"}, "values": {"host_band_gap_eV": 5.7, "stable_charges": null, "transition_levels": [{"charges": "+1/0", "above_valence_band_eV": null, "below_conduction_band_eV": null}, {"charges": "0/-1", "above_valence_band_eV": null, "below_conduction_band_eV": null}], "formation_energy_with_fermi_level_at_valence_band_top_eV": {"+1": -3.64, "0": null, "-1": 6.2}, "formation_energy_with_fermi_level_in_mid_gap_eV": -0.79, "growth_for_these_energies": {"favours_the_defect": "most", "chemical_potentials_from_elements_at_0_K_eV": {"Ba": -6.03, "Rb": -3.28}, "in_equilibrium_with": ["solid SnPO₄ (structure by analogy)", "solid BaSn(PO₄)₂ from the Materials Project"]}, "unpaired_electrons": {"+1": 0, "0": 1, "-1": 0}}, "ground_state": {"method": "r²SCAN", "program": "our DFT code", "energy_above_hull_meV_per_atom": 0, "magnetic_order": "none"}, "notes_on_the_results": {"notes": ["Aligned by the mean electrostatic potential, HSE06's valence-band top lies 0.86 eV below r²SCAN's, and its conduction-band bottom 0.28 eV above r²SCAN's, whose gap is 4.56 eV with the supercell's settings. These values leave out spin–orbit coupling, which hardly changes the ground state's gap. Unless it is said below, a deep level stays put while those edges move, so its depth changes by that edge's shift.", "The formation energies and levels are from single points in our DFT code with r²SCAN, at the same k-point, on the structures that VASP relaxed: the perfect cell's and the defect's at charges of +1, 0 and −1, and also as the trapped electron distorts it. The elements' energies are our DFT code's too, as the chemical potentials are. The structures, the spins, the orbitals that decide which states count and the relaxation that follows a capture are VASP's. So are r²SCAN's own gap and band edges above.", "The charges' crossing (+1/−1) lies 4.92 eV above the valence-band top.", "At a charge of +1, it has 12 O at 2.73 to 3.23 Å, where Rb had 12 O at 2.80 to 3.28 Å. At a charge of −1, it has 12 O at 2.63 to 3.40 Å, where Rb had 12 O at 2.80 to 3.28 Å, and 3 O atoms have moved 0.6 to 0.7 Å off their sites. At a charge of 0 the defect has the localised electron. 47% of its orbital is on one Sn, with 35% in all on five O nearby. The Sn's 6 bonds to O, of 2.01 to 2.08 Å, lengthen by between 0.09 and 0.23 Å.", "The following capture's numbers are only for information, and aren't settled, since the energy of one of its two charges isn't. At a charge of 0 the defect can capture a hole from the valence-band top, which frees 4.36 eV. The atoms then move, by 3.7 amu^½ Å in mass-weighted distance, and give 1.67 eV to phonons, so the emission peaks at 2.70 eV. Of that relaxation, 0.34 eV is the correction for the cell's size, mostly for the ions' polarisation beyond it. The motion and its forces are only those within the cell. By the forces that set off that motion, the phonons' mean energy is 79 meV, and so the Huang–Rhys factor is 21. That makes the band 0.85 eV wide at half its height in the cold, and 0.89 eV at 300 K. The two states' parabolas cross 1.1 eV up, which is the classical barrier to capture without light. Any error in HSE06's gap passes into these energies.", "At a charge of 0 the electron is loosely trapped. In our tests such ones came out up to 1.1 eV deeper than in HSE06, so that charge's energy and levels aren't settled.", "These numbers aren't settled, and are only for information. The charges that came out stable are +1, 0 and −1. With the Fermi level at the valence-band top, the formation energy came out at 0.72 eV at a charge of 0. A localised carrier's energy is from an orbital of the distorted cell without it, and moves with its band edge from r²SCAN to HSE06. Counted from the valence-band top, the runs put the level (+1/0) at 4.36 eV and the level (0/−1) at 5.48 eV.", "O₂ is taken as no richer than at 1000 K and 1 bar, and all else is at 0 K. With the Fermi level less than 3.64 eV above the valence-band top its energy is below zero, so it would form until it had pushed the Fermi level back.", "Only the nearest neighbours are listed, so longer bonds may be left out. HSE06 often makes so wide a gap too narrow, by a few tenths of an eV or, in the widest, by over 2 eV, so levels may lie further from one edge or both than is given, and one just inside the true gap may be missed. The edges' error also passes into the formation energies of charged states, and of those with a shallow or localised carrier."]}, "run_times": {"this_property": ["Our DFT code, r²SCAN single point (36 atoms, 25 k-points): 11 s on 4 vCPUs (AMD EPYC).", "Our DFT code, HSE06 single point (36 atoms, 16 k-points): 59 s on 16 vCPUs (AMD EPYC).", "Our DFT code, r²SCAN single point with band energies (36 atoms, 50 k-points, bands at 4 k-points): 9 s on 16 vCPUs (AMD EPYC).", "Our DFT code, r²SCAN DFPT Γ-point phonons, permittivity and Born charges with their ground state (36 atoms, 25 k-points, further k-points of its own for the field's response): 83 s on 16 vCPUs (AMD EPYC).", "pydefect, finite-size charge corrections, 16 runs: 2 to 5 s each on 4 vCPUs, summing to 50 s.", "Our DFT code, r²SCAN single point, 5 runs (108 atoms, 1 k-point): from 44 s (charged cell) to 2.0 min on 4 vCPUs (Intel Xeon), summing to 5.8 min.", "Our DFT code, r²SCAN single point with band energies (36 atoms, 50 k-points, bands at 13 k-points): 83 s on 4 vCPUs (Intel Xeon).", "Its runs, timed or not, include those on the perfect crystal, and any on an element, but not those behind its hull of competing phases."]}}